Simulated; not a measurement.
{"title": "Ga(CH₃)₃(g) → Ga(CH₃)₂* + CH₃*, at two bonded surface atoms (bare Ga and bare N) on GaAs(110)", "sort": "dissociative adsorption", "process": "epitaxy on GaAs from the vapour, or its doping, pretreatment or contamination", "equation": "Ga(CH₃)₃(g) → Ga(CH₃)₂* + CH₃*", "surface": "GaAs(110): unreconstructed, and the face of cleavage rather than the usual one of growth. It is clean. The site is two bonded surface atoms (Ga and N), which are bare. In the equation, * marks a group on the surface.", "molecules": ["trimethylgallium"], "series": [{"series": "dissociative adsorption, as the site's atoms change (reaction: Ga(CH₃)₃(g) → Ga(CH₃)₂* + CH₃*; crystal: GaAs; face: (110); cover of the other sites: none; site: two bonded surface atoms)", "what_changes": "the site's atoms", "here": "at two bonded surface atoms (bare Ga and bare N)"}, {"series": "dissociative adsorption, as the reaction changes (crystal: GaAs; face: (110); cover of the other sites: none; at two bonded surface atoms (bare Ga and bare N))", "what_changes": "the reaction", "here": "Ga(CH₃)₃(g) → Ga(CH₃)₂* + CH₃*"}], "method": {"slab": "The slab has 5 atomic layers, and was built at the bulk's r²SCAN+rVV10 lattice constants. Its lowest layer is held, as is the underside's ending of H. The top's reconstruction and cover were chosen, and weren't tested against others. For this record DFT relaxed all but the 24 held atoms of the slab's 72 (Ga₃₀As₂₉NH₁₂), in a periodic cell of 11.98 by 11.30 Å at 90° (1.35 nm²) that is 27.5 Å high.", "dft": "Plane-wave PAW DFT in our DFT code, with a cutoff of 510 eV (around which the plane waves fade out), a 2×2 mesh of k-points shifted from Γ by 0.5 and 0.5 of a step, Gaussian smearing of 0.02 eV and a dipole correction. Each gas is one molecule in a box, at the same cutoff. Structures were converged on r²SCAN+rVV10's own forces, to 0.03 eV/Å unless a doubt says otherwise, by our optimiser, in which a learned potential only chooses the next point. Each energy is then a single point with a search for lower electronic states, magnetic ones included. The values in HSE06-D3(BJ), rev-vdW-DF2, RPBE and ωB97M-V are such single points on r²SCAN+rVV10's structures, and not those methods' own minima or saddles. RPBE has no dispersion term, so can put a state that dispersion binds, as it does a large adsorbed molecule, far too high.", "search": "Paths were searched with the potential PET-MAD (PET-MAD-S 1.6, learned from r²SCAN without spin), with D3(BJ) added. From 2 choices of reacting atoms it relaxed 80 poses with the bonds half made, tried to climb from 16 of them to saddles, and drove the bonds from 26 other starts, and found 11 paths, repeats included. The choices were of these sorts: Ga(CH₃)₂ goes to the Ga atom and CH₃ to the N atom; Ga(CH₃)₂ goes to the N atom and CH₃ to the Ga atom. One of the lowest paths was then tried in DFT. A lower path, or another reaction altogether, may exist. Any barrier between the gas and the path's start wasn't searched for in DFT.", "zero_point_terms": "They are harmonic, from the vibrations of 19 atoms at and around the reacting bonds, with all the others held. Each is for r²SCAN+rVV10's own states, and needn't suit a method whose value is between others."}, "known_errors": ["This sort of step missed our check against measurements. Against 3 measured activation energies of hydrides' and HCl's sticking on Si(001) and Ge(001), with zero-point terms added and the lowest of our mechanisms for each, r²SCAN+rVV10 was off by 0.33 eV on average (98% of their mean size), and too low in each. On the same structures the error was 0.26 eV (77%) in HSE06-D3(BJ), 0.21 eV (62%) in rev-vdW-DF2, 0.19 eV (57%) in RPBE. An apparent activation energy of sticking is only a rough measure of the saddle's energy from the gas.", "In 94 random steps of this kind, a second search with two to four times the tries found a path more than 0.1 eV lower, or one with no barrier, in 6, where barriers averaged 1.0 eV. Six slower ones hadn't ended, and neither search can find a mechanism that wasn't among its routes.", "On our structures, mostly of non-metals, VASP's single points repeated 133 of r²SCAN+rVV10's barriers to 0.008 eV on average (1% of their mean size), and 159 reaction energies to 0.012 eV (1%). A finer k-mesh moved such values by under 0.01 eV on average (under 1%), and by 0.17 eV at most.", "Energies are electronic ones, extrapolated to no smearing, with no zero-point, thermal or entropy terms and no spin–orbit coupling. They hold for this slab and coverage, and the slab's size wasn't varied for this case."], "doubts": ["Some of these results are doubtful; see the notes after them."], "reacting_bonds": {"site_and_mechanism": "Ga(CH₃)₂ goes to the N atom and CH₃ to the Ga atom", "bonds_to_form": ["Ga73–N2", "C74–Ga5"], "bonds_to_break": ["Ga73–C74"]}, "outcome": "No barrier was found along this path. DFT followed it downhill to the reacted state. It starts 0.29 eV below the reactants apart, with the gas's nearest atom 3.2 Å from one of the surface's. The gas can also stay whole, as the adsorbed complex, and the barrier from that is unknown.", "values": [{"quantity": "barrier from the path's start to its end", "definition": "No saddle was found, in r²SCAN+rVV10. The other methods didn't test that.", "eV": {"r²SCAN+rVV10": 0.0}}, {"quantity": "adsorption energy", "definition": "The energy of the adsorbed complex less that of the reactants apart. It's negative where the gas binds, before it reacts. Only places near the reacting sites were searched.", "eV": {"r²SCAN+rVV10": -0.97, "HSE06-D3(BJ)": -1.12, "rev-vdW-DF2": -0.75, "RPBE": 0.18, "ωB97M-V": -0.96}, "agreement": "The slab's 4 methods with dispersion agree on the sign, and span 0.37 eV, or 38% of r²SCAN+rVV10's value. RPBE, without dispersion, has the opposite sign to r²SCAN+rVV10.", "zero_point_term_to_add_eV": {"r²SCAN+rVV10": 0.03}}, {"quantity": "reaction energy", "definition": "The energy of the path's end less that of the reactants apart. It's negative where the step releases energy. The product is the minimum in which this path ends, and may not be the lowest.", "eV": {"r²SCAN+rVV10": -1.85, "HSE06-D3(BJ)": -2.0, "rev-vdW-DF2": -1.55, "RPBE": -0.47, "ωB97M-V": -1.96}, "agreement": "The slab's 4 methods with dispersion agree on the sign, and span 0.45 eV, or 24% of r²SCAN+rVV10's value. RPBE, without dispersion, has the same sign as r²SCAN+rVV10.", "zero_point_term_to_add_eV": {"r²SCAN+rVV10": 0.07}}], "states": {"about": "All of these are r²SCAN+rVV10's, unless a key names another method. An atom's number is its place in the cell, and a bonded neighbour is any atom within about 1.3 times the sum of the covalent radii, which at a saddle can be a mere contact. Energies count from the surface before the step, with any arriving gas far away. A slab's gap and edges are those of the whole thin slab at its k-points, surface states and underside included, so they aren't the material's own. Those points omit Γ, so they can overstate even the slab's gap, and serve only to compare states. Where a molecule has no bound empty level, its LUMO is a state of its box. The dipole is the whole cell's, and is positive where its positive end is on top.", "in_order": [{"state": "the surface before the step", "is": "a minimum", "bonded_neighbours_Å": {"N2": "Ga5 1.89, Ga4 1.89, Ga14 1.93", "Ga5": "N2 1.89, As17 2.43, As3 2.51"}, "bader_charges_e": {"N2": -1.53, "Ga5": 1.0}, "gap_eV": {"r²SCAN+rVV10": 1.73, "HSE06-D3(BJ)": 2.12}, "band_edges_from_the_vacuum_eV": {"r²SCAN+rVV10": {"highest_filled": -5.34, "lowest_empty": -3.61}, "HSE06-D3(BJ)": {"highest_filled": -5.51, "lowest_empty": -3.39}}, "dipole_e_Å": -0.04}, {"state": "the arriving gas", "is": "a molecule of GaC₃H₉", "lengths_Å": {"Ga73–C74": 1.96}, "bonded_neighbours_Å": {"Ga73": "C78 1.96, C74 1.96, C82 1.96", "C74": "H76 1.09, H77 1.09, H75 1.09, Ga73 1.96"}, "bader_charges_e": {"Ga73": 1.31, "C74": -0.41}, "homo_lumo_gap_eV": {"r²SCAN+rVV10": 5.45, "HSE06-D3(BJ)": 6.18}}, {"state": "the adsorbed complex", "is": "a minimum off the path, the lowest that was found with the gas whole, which may lie at another site", "energy_eV": -0.97, "lengths_Å": {"Ga73–C74": 2.01, "Ga73–As3": 2.65, "H75–Ga12": 2.28}, "bonded_neighbours_Å": {"As3": "Ga15 2.47, Ga6 2.51, Ga5 2.51, Ga73 2.65", "Ga12": "As9 2.43, As7 2.43, As24 2.43", "Ga73": "C78 1.97, C82 2.00, C74 2.01, As3 2.65", "C74": "H76 1.09, H77 1.09, H75 1.10, Ga73 2.01", "H75": "C74 1.10"}, "bader_charges_e": {"As3": -0.71, "Ga12": 0.73, "Ga73": 1.26, "C74": -0.41, "H75": -0.07, "sum over the atoms from the gas": -0.12}, "gap_eV": {"r²SCAN+rVV10": 1.78, "HSE06-D3(BJ)": 2.21}, "dipole_e_Å": -0.08, "other_bonds_since_the_reactants": "As3–Ga73 formed"}, {"state": "the path's start", "is": "no minimum, but the point from which DFT's free relaxation began, as the potential's search placed it", "energy_eV": -0.29, "lengths_Å": {"Ga73–N2": 4.34, "C74–Ga5": 4.17, "Ga73–C74": 1.96}}, {"state": "the path's end", "is": "a minimum", "energy_eV": -1.85, "lengths_Å": {"Ga73–N2": 1.94, "C74–Ga5": 1.99, "Ga73–C74": 3.06}, "bonded_neighbours_Å": {"N2": "Ga73 1.94, Ga4 1.96, Ga14 1.97, Ga5 2.19", "Ga5": "C74 1.99, N2 2.19, As17 2.45, As3 2.56", "Ga73": "N2 1.94, C82 1.95, C78 1.95", "C74": "H76 1.09, H75 1.09, H77 1.09, Ga5 1.99"}, "bader_charges_e": {"N2": -1.58, "Ga5": 1.06, "Ga73": 1.37, "C74": -0.42, "sum over the atoms from the gas": 0.16}, "gap_eV": {"r²SCAN+rVV10": 1.74, "HSE06-D3(BJ)": 2.13}, "dipole_e_Å": 0.17}]}, "structures": {"about": "Positions in Å of the reacting groups and the atoms that hold them, with the vacuum along +z. The slab is periodic in its plane, so two bonded atoms may be printed a cell apart. The minima and saddles are r²SCAN+rVV10's.", "the path's start": "N2 4.00 1.41 14.70; As3 7.86 1.13 15.48; Ga4 2.27 2.20 14.70; Ga5 5.72 2.20 14.72; Ga14 4.00 0.02 13.36; As17 5.96 4.16 13.28; Ga73 4.39 1.18 19.02; C74 5.48 2.80 18.84; H75 6.52 2.59 18.57; H76 5.06 3.46 18.07; H77 5.47 3.37 19.77; C78 2.76 1.25 20.11; H79 2.73 2.12 20.76; H80 1.88 1.30 19.45; H81 2.64 0.35 20.71; C82 4.94 -0.50 18.16; H83 5.27 -0.31 17.14; H84 5.80 -0.92 18.71; H85 4.15 -1.24 18.16", "the path's end": "N2 3.90 1.36 14.82; As3 7.90 1.14 15.44; Ga4 2.15 2.23 14.65; Ga5 5.74 2.49 15.12; Ga14 4.02 0.05 13.35; As17 5.95 4.09 13.28; Ga73 3.90 0.65 16.62; C74 5.40 3.30 16.90; H75 6.19 4.04 17.05; H76 4.44 3.81 16.96; H77 5.48 2.59 17.73; C78 2.71 1.46 17.94; H79 2.31 2.43 17.64; H80 1.86 0.80 18.14; H81 3.27 1.59 18.87; C82 5.08 -0.86 17.02; H83 5.96 -0.87 16.37; H84 5.42 -0.81 18.06; H85 4.52 -1.79 16.89"}, "notes_on_the_results": {"doubts": ["In the adsorbed complex the molecule is bonded to As3, outside the named site. So a value that counts from or to that complex isn't this site's own."]}, "run_times": ["relaxations with the learned potential PET-MAD and D3(BJ) (72 atoms): 24 s on 8 vCPUs (Intel Xeon).", "search for the step's paths with the learned potential PET-MAD and D3(BJ) (85 atoms): 2,371 s on 16 vCPUs (Intel Xeon).", "r²SCAN+rVV10 relaxation in our DFT code, with the learned potential PET-MAD choosing the steps, 3 runs (72 to 85 atoms): 95 to 263 s each on 16 vCPUs (AMD EPYC, Intel Xeon).", "r²SCAN+rVV10 single point in our DFT code, with a search for lower electronic states, 5 runs (72 to 85 atoms): 133 to 419 s each on 16 vCPUs (AMD EPYC, Intel Xeon).", "r²SCAN+rVV10 relaxation of a molecule in our DFT code, with the learned potential PET-MAD choosing the steps (13 atoms): 19 s on 8 vCPUs (AMD EPYC).", "r²SCAN+rVV10 single point of a molecule in our DFT code, with a search for lower electronic states (13 atoms): 30 s on 8 vCPUs (AMD EPYC).", "r²SCAN+rVV10 search for saddles and their ends in our DFT code, with the learned potential PET-MAD choosing the steps (85 atoms): 321 s on 16 vCPUs (AMD EPYC).", "rev-vdW-DF2 single point of a molecule in our DFT code, with a search for lower electronic states (13 atoms): 15 s on 8 vCPUs (AMD EPYC).", "RPBE single point of a molecule in our DFT code, with a search for lower electronic states (13 atoms): 14 s on 8 vCPUs (AMD EPYC).", "HSE06-D3(BJ) single point of a molecule in our DFT code, with a search for lower electronic states (13 atoms): 25 s on 8 vCPUs (AMD EPYC).", "ωB97M-V single point of a molecule in our DFT code, with a search for lower electronic states (13 atoms): 55 s on 8 vCPUs (AMD EPYC).", "rev-vdW-DF2 single point in our DFT code, with a search for lower electronic states (72 atoms): 120 s on 16 vCPUs (AMD EPYC).", "RPBE single point in our DFT code, with a search for lower electronic states (72 atoms): 286 s on 16 vCPUs (Intel Xeon).", "HSE06-D3(BJ) single point in our DFT code, with a search for lower electronic states (72 atoms): 26 s on one H100.", "ωB97M-V single point in our DFT code, with a search for lower electronic states (72 atoms): 6,666 s on 16 vCPUs (Intel Xeon).", "rev-vdW-DF2 single points on 2 structures in our DFT code, with a search for lower electronic states (85 atoms): 277 s on 16 vCPUs (AMD EPYC).", "RPBE single points on 2 structures in our DFT code, with a search for lower electronic states (85 atoms): 226 s on 16 vCPUs (AMD EPYC).", "HSE06-D3(BJ) single points on 2 structures in our DFT code, with a search for lower electronic states (85 atoms): 55 s on one H100.", "ωB97M-V single points on 2 structures in our DFT code, with a search for lower electronic states (85 atoms): 143 s on one H100.", "r²SCAN+rVV10 force constants by finite differences in our DFT code, 3 runs (72 to 85 atoms): 587 to 2,127 s each on 16 vCPUs (AMD EPYC).", "r²SCAN+rVV10 force constants by finite differences in our DFT code (13 atoms): 217 s on 8 vCPUs (AMD EPYC)."]}